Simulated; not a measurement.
{"formula": "BaSn2S3", "space_group": "P2_1/m", "property": "large polarons", "method": {"name": "r²SCAN+rVV10, by Fröhlich's model and Feynman's solution of it, from the band masses, the Born charges and the vibrations at Γ, with the response to a field in r²SCAN", "program": "dft", "known_error": "In our tests on six simple semiconductors and halides, the electrons' coupling lay within 20% of the value that follows from measurements in five (listed by Devreese, arXiv:cond-mat/0004497) and was half of it in CuCl (whose measured phonon we took from memory), and holes, edges of d or f bands and compounds of Pb, Bi or Po weren't tested."}, "notes": ["Spin–orbit coupling is left out. Where an edge is made of the levels of Sn, other than s levels, it can change that carrier's mass severalfold, and the other values change with the mass.", "Masses are in electron masses, at the polar phonons' energy from each band edge, and α is the Fröhlich coupling. The model leaves out short-range forces, which can trap a carrier whatever its α.", "Here k is in the reciprocal vectors of the cell that is given.", "The remaining notes are on the crystal's structure and ground state.", "The gap in r²SCAN+rVV10 is typically 20 to 30% too narrow, by our tests."], "caution": "The crystal's structure or ground state is in some doubt; see the notes after the results.", "structure": {"cell": {"a": 6.162, "b": 13.522, "c": 11.844, "beta": 100.9}, "sites": [["Ba", "2e", 0.1207, 0.25, 0.476], ["Ba", "4f", 0.2067, 0.0782, 0.871], ["Sn", "2e", 0.6169, 0.25, 0.7933], ["Sn", "2e", 0.8427, 0.25, 0.1009], ["Sn", "4f", 0.2212, 0.5511, 0.4488], ["Sn", "4f", 0.4547, 0.1142, 0.2266], ["S", "2e", 0.2484, 0.25, 0.0701], ["S", "2e", 0.5725, 0.25, 0.3785], ["S", "2e", 0.9597, 0.25, 0.7174], ["S", "4f", 0.0876, 0.0792, 0.2897], ["S", "4f", 0.2576, 0.6069, 0.0505], ["S", "4f", 0.408, 0.0714, 0.6138]], "relaxed_in": "r²SCAN+rVV10", "starting_structure": "a measured one from the Crystallography Open Database"}, "values": {"electron_frohlich_coupling": 1.7, "electron_polaron_binding_meV": 46, "electron_polaron_mass_m_e": 0.86, "hole_frohlich_coupling": 1.5, "hole_polaron_binding_meV": 40, "hole_polaron_mass_m_e": 0.89, "mean_longitudinal_polar_phonon_meV": 26}, "ground_state": {"method": "r²SCAN+rVV10", "program": "dft", "energy_above_hull_meV_per_atom": 0, "magnetic_order": "none"}, "notes_on_the_results": {"notes": ["ε∞ is 7.96 and ε₀ is 20.7, and 1/ε∞ − 1/ε₀, as a mean over directions, is 0.0762. The longitudinal polar modes that screen most lie between 12 and 40 meV. One mean stands for them only roughly.", "Electrons, at the zone-boundary point k = (0.5, 0, −0.5): the conductivity mass is 0.51, and α uses ⟨√m⟩² = 0.85. Summed over the polar modes, α is 1.70, and with a mean phonon of 26 meV the length √(ħ/2mω) is 13.0 Å. The polaron is bound by 46.0 meV, and its mass is 0.86. With the band's anisotropy, the coupling is taken to add to the polaron's mass as α = 2.57 would in a round band. By direction and band, the masses run from about 0.20 to 3.6 or more, so one mass stands for them only roughly.", "Holes, at the zone-boundary point k = (0.5, 0, −0.5): the conductivity mass is 0.65, and α uses ⟨√m⟩² = 0.71. Summed over the polar modes, α is 1.50, and with a mean phonon of 27 meV the length √(ħ/2mω) is 14.2 Å. The polaron is bound by 40.5 meV, and its mass is 0.89. With the band's anisotropy, the coupling is taken to add to the polaron's mass as α = 1.67 would in a round band. By direction and band, the masses run from about 0.48 to 1.8 or more, so one mass stands for them only roughly.", "The remaining notes are on the crystal's structure and ground state.", "Learned potentials relaxed some other structures of this formula and put them higher, and DFT didn't calculate them, so one may still be lower."]}, "run_times": {"this_property": ["r²SCAN+rVV10 finite-difference Γ-point phonons with their ground state (36 atoms, 20 k-points): 11 min on 16 vCPUs (AMD EPYC).", "r²SCAN DFPT permittivity and Born charges with their ground state (36 atoms, 20 k-points, further k-points of its own for the field's response): 2.1 min on 16 vCPUs (AMD EPYC).", "r²SCAN+rVV10 single point with band energies (36 atoms, 12 k-points, bands at 105 k-points): 67 s on 16 vCPUs (AMD EPYC).", "Together these used 3.7 vCPU-hours."]}}